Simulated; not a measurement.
{"formula": "BaPtH4", "space_group": "Immm", "property": "band gap", "method": {"name": "HSE06, without phonons or spin–orbit coupling, but for the values that name the coupling", "program": "dft", "known_error": "In our tests on nine compounds of Pd, Pt or Ir without moments, none an oxide, fluoride or chloride, HSE06 missed the measured gap by 0.3 eV on average, either way."}, "notes": ["HSE06's band edges were sought on its k-mesh, at points where the ground state's bands lie at or near their edges, and where its own levels pointed to a narrower gap. So a place that symmetry doesn't fix is usually taken from those bands, and is only rough.", "The change that spin–orbit coupling makes to the gap is from HSE06 made self-consistent with it.", "Coordinates of k are in the reciprocal axes of the conventional cell."], "structure": {"cell": {"a": 4.562, "b": 5.042, "c": 7.422}, "sites": [["Ba", "2a", 0, 0, 0], ["Pt", "2c", 0.5, 0.5, 0], ["H", "8l", 0, 0.2337, 0.3462]], "relaxed_in": "r²SCAN", "starting_structure": "a calculated one from the Alexandria database"}, "values": {"band_gap_eV": 2.91, "gap_type": "indirect", "valence_top_at": "Γ", "conduction_bottom_at": "near k = (0.55, 0, 0)", "least_direct_gap_eV": 3.25, "least_direct_gap_at": "near k = (0.55, 0, 0)", "band_gap_with_spin_orbit_eV": 2.76, "least_direct_gap_with_spin_orbit_eV": 2.94}, "ground_state": {"method": "r²SCAN", "program": "dft", "energy_above_hull_meV_per_atom": 0, "band_gap_eV": 2.45, "band_gap_with_spin_orbit_eV": 2.27, "magnetic_order": "none"}, "run_times": {"this_property": ["HSE06 single point with band energies, 2 runs (6 atoms): 6 s (48 k-points, bands at 2 k-points) and 7 s (5×5×5 k-mesh, bands at 4 k-points) on 16 vCPUs (AMD EPYC).", "HSE06+SOC single point with band energies (6 atoms, 48 k-points, bands at 2 k-points): 16 s on 16 vCPUs (AMD EPYC).", "Together these used 7.7 vCPU-minutes."]}}